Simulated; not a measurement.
{"formula": "TaV5Pt2", "space_group": "P-4m2", "property": "magnetic moments under pressure", "method": {"name": "r²SCAN, from cells of slightly less and more volume with the shape and atoms relaxed, at 0 K", "program": "dft", "known_error": "In our tests of r²SCAN on three strongly magnetic metals, the net moment's fall with pressure was within 12% of the measured one in two of them, but three times too small in YFe₂, and in 29 crystals whose d ln m/d ln V was 1 or more, another meta-GGA found no magnetic order in half, and typically differed by a factor of two in the rest."}, "notes": ["The values leave out spin–orbit coupling.", "The remaining notes are on the crystal's structure and ground state.", "r²SCAN can give a metal moments that are too large, or that the real one lacks, and can choose the wrong order."], "structure": {"cell": {"a": 4.854, "c": 4.917}, "sites": [["Ta", "1a", 0, 0, 0], ["V", "1d", 0, 0, 0.5], ["V", "4k", 0.2489, 0.5, 0.2565], ["Pt", "2g", 0, 0.5, 0.7475]], "relaxed_in": "r²SCAN", "starting_structure": "a calculated one from the Open Quantum Materials Database"}, "values": {"log_moment_slope_with_log_volume": 4.03, "hydrostatic_bulk_modulus_GPa": 209}, "ground_state": {"method": "r²SCAN", "program": "dft", "energy_above_hull_meV_per_atom": 10, "magnetic_order": "antiferromagnetic"}, "notes_on_the_results": {"notes": ["With 2% less and more volume (steps of 0.02 in ln V), and the shape and atoms relaxed, in the same magnetic order, the pressure changes by +4.38 and −3.97 GPa, which is a bulk modulus of 209 GPa. Each 1% of volume changes a by 0.33% and c by 0.34%.", "The integral of the spin density's size, which is 0.60 μB per atom, changes by −7.95% when squeezed and by +8.16% when stretched, so d ln m/d ln V is 4.03."]}, "run_times": {"this_property": ["r²SCAN relaxation in a fixed cell, 6 runs (8 atoms, 700 k-points, spin-polarised): from 39 s (3 steps) to 98 s (5 steps) on 16 vCPUs (AMD EPYC), summing to 5.7 min."]}}